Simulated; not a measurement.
{"formula": "SrBiSb2", "space_group": "P4/mmm", "property": "electric field gradients and quadrupole couplings", "method": {"name": "r²SCAN+rVV10", "program": "dft", "known_error": "In our tests on 74 crystals, 83 quadrupole couplings of various elements lay typically 10% from the measured ones, and within 25% four times in five, though small ones can be far off."}, "notes": ["The gradients are for atoms at rest. Vzz is the tensor's principal value of largest size. A coupling is the size of eQVzz/h, for the isotope's tabulated quadrupole moment Q (Stone, IAEA, INDC(NDS)-0833, 2021, and for Bi arXiv:2503.19488). The gradients are calculated with harder PAW data than usual, which can change the gradients at elements other than Bi by about a tenth.", "Spin–orbit coupling is left out, which can move the gradients at and beside Bi and Sb. In our tests it moved some heavy elements' by next to nothing, and Bi's in Bi₂Se₃ by over half."], "caution": "Some of these results are doubtful; see the notes after them.", "values": {"sites": {"Sr": {"Vzz_1e21_V_per_m2": -1.59, "asymmetry": 0.0, "isotope": "87Sr", "quadrupole_coupling_size_MHz": 11.7, "highest_NQR_line_MHz": 1.95}, "Bi": {"Vzz_1e21_V_per_m2": 39.6, "asymmetry": 0.0, "Vzz_axis": "along c", "isotope": "209Bi", "quadrupole_coupling_size_MHz": 404, "highest_NQR_line_MHz": 67.3}, "Sb": {"Vzz_1e21_V_per_m2": 30.0, "asymmetry": 0.02, "isotope": "121Sb", "quadrupole_coupling_size_MHz": 393, "highest_NQR_line_MHz": 118}}}, "structure": {"cell": {"a": 5.056, "c": 4.648}, "sites": [["Sr", "1a", 0, 0, 0], ["Bi", "1c", 0.5, 0.5, 0], ["Sb", "2e", 0, 0.5, 0.5]], "relaxed_in": "r²SCAN+rVV10", "starting_structure": "a calculated one from the Alexandria database"}, "ground_state": {"method": "r²SCAN+rVV10", "program": "dft", "energy_above_hull_meV_per_atom": 129, "magnetic_order": "none"}, "notes_on_the_results": {"notes": ["By Löwdin's projections, Bi's p orbital along the axis of Vzz holds 0.92 electrons, and the two across it 1.06 each on average. These counts move charge from anions to cations, so they compare only between sites with like neighbours, and to about 0.03 electron. In our tests an imbalance of under 0.2 electron followed the gradient poorly.", "At Sr and Sb, a coarser mesh of k-points may change the gradient by up to a quarter, or by 0.04 × 10²¹ V/m² where it is small."]}, "run_times": {"this_property": ["r²SCAN+rVV10 single point with electric field gradients, 2 runs (4 atoms, 800 eV cutoff): 34 s (3,380 k-points) and 46 s (8,228 k-points) on 16 vCPUs (Intel Xeon).", "r²SCAN+rVV10 single point (4 atoms, 1,764 k-points): 17 s on 4 vCPUs (AMD EPYC).", "Together these used 22 vCPU-minutes."]}}